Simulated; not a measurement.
{"formula": "Er2MgSe4", "space_group": "Fd-3m", "property": "point defect", "of": {"defect": "Br on Se's site"}, "method": {"name": "HSE06 supercell at one k-point, with the atoms held where r²SCAN+rVV10 left them after a search in PBEsol, and corrected for its size", "program": "VASP 6.6.1, with our DFT code for the band gap and the permittivities, and pydefect 0.10.1 for the correction"}, "notes": ["Charges from +1 to −1 were calculated, in a supercell of 56 atoms whose images lie 11.5 Å apart. There, at one mean-value k-point, away from Γ, VASP relaxed ten defect structures with PBEsol, and then, with r²SCAN+rVV10, the best at each charge that the defect held. A relaxation stops, often at its first step in the second functional, once it is predicted to gain under 4 meV more in the first or 8 meV in the second, and that gain is counted. One that runs out of steps may have up to 50 meV left. The size correction (after Kumagai and Oba) uses a static permittivity of 12.3.", "Only the nearest neighbours are listed, so longer bonds may be left out.", "A shallow level's depth isn't the hybrid's own, since the model takes its mass and permittivity from the study in r²SCAN.", "The remaining notes are on the crystal's structure and ground state.", "Er is calculated as trivalent, with its 4f electrons held in the core, so their moment and levels are left out. Its PAW file is pslibrary's, regenerated with an added f projector that was set by agreement with VASP.", "The gap in r²SCAN+rVV10 is typically 20 to 30% too narrow, by our tests."], "caution": "Some of these results are doubtful; see the notes after them.", "structure": {"origin_choice": 2, "cell": {"a": 11.488}, "sites": [["Er", "16c", 0, 0, 0], ["Mg", "8b", 0.375, 0.375, 0.375], ["Se", "32e", 0.2452, 0.2452, 0.2452]], "relaxed_in": "r²SCAN+rVV10", "starting_structure": "a calculated one from the Materials Project"}, "values": {"host_band_gap_eV": 2.18, "stable_charges": [1, 0], "transition_levels": [{"charges": "+1/0", "above_valence_band_eV": 2.15, "below_conduction_band_eV": 0.03, "kind": "shallow donor"}]}, "ground_state": {"method": "r²SCAN+rVV10", "program": "our DFT code", "energy_above_hull_meV_per_atom": 4, "magnetic_order_without_4f_moments": "none"}, "notes_on_the_results": {"notes": ["VASP then ran HSE06 on two of the defect's structures and on the perfect cell, with the atoms held. Those are the states that were stable in r²SCAN or might become so, and the hybrid hasn't tested any other charge. The valence-band top is the perfect cell's highest level, moved by r²SCAN's step from its k-point to the true top, and the gap of 2.2 eV is HSE06's by our DFT code. The 4f electrons of Er are held in the core, so any band edge, level or trapping that they would bring is left out.", "As the Fermi level rises through the gap, the defect's charge goes from +1 to 0. (+1/0) is shallow: no deeper state of its electron was found, and a hydrogen-like model with a calculated band mass of 0.38 free-electron masses binds it by roughly 0.034 eV. No negative state was found to be stable in the gap.", "Counting from the valence-band top, the study from r²SCAN+rVV10's energies, in the same gap, has (+1/0) shallow, about 0.034 eV from the conduction-band bottom by a hydrogen-like model.", "At a charge of +1, it has 1 Mg at 2.75 Å and 3 Er at 3.00 Å, where Se had 1 Mg at 2.58 Å and 3 Er at 2.82 Å.", "In HSE06 some of the charge is in a band at a charge of 0, so that state is left out.", "At a charge of −1 the extra electrons spread widely from each of the search's usual starting structures that settled in PBEsol, whose conduction band lies too low. So four distorted starting structures were relaxed again at a k-point where that band lies 0.70 eV higher. None gave a settled structure with those electrons localised in the gap. A DX centre isn't ruled out.", "These further numbers aren't settled. A state at a charge of 0 isn't counted, since some of the charge is in a band. If it is counted, then by HSE06's own states, at +1 and 0, (+1/0) lies 0.22 eV inside the conduction band. The energy of so spread an electron depends on the cell. At its one k-point, the perfect crystal's lowest empty level lies 0.45 eV above the conduction-band bottom, and the electron gains up to 0.09 eV by exchange with itself.", "The remaining notes are on the crystal's structure and ground state.", "Learned potentials relaxed some other structures of this formula and put them higher, and DFT didn't calculate them, so one may still be lower."], "on_the_method": {"known_error": "Twenty donors' levels were 0.13 eV from measured ones on average, but the eight deeper than 0.1 eV were 0.3 off and the worst 1.2."}}, "run_times": {"this_property": ["Our DFT code, r²SCAN single point, 2 runs (14 atoms): 7 s (3×3×3 k-mesh) and 19 s (5×5×5 k-mesh) on 4 vCPUs.", "Our DFT code, r²SCAN single point with band energies, 3 runs (14 atoms): from 10 s (3×3×3 k-mesh, bands at 2 k-points) to 14 s (3×3×3 k-mesh, bands at 22 k-points) on 4 vCPUs, summing to 36 s.", "Our DFT code, HSE06 single point (14 atoms, 3×3×3 k-mesh): 22 s on 16 vCPUs (AMD EPYC).", "Our DFT code, r²SCAN DFPT Γ-point phonons, permittivity and Born charges with their ground state (14 atoms, 4×4×4 k-mesh, 6×6×6 k-mesh for the field's response in a reduced basis): 4.2 min on 16 vCPUs (AMD EPYC).", "pydefect, finite-size charge corrections, 10 runs: 2 to 3 s each on 4 vCPUs, summing to 21 s.", "Its runs, timed or not, include those on the perfect crystal, and the semilocal search for the defect's structures."]}}